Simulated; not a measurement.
{"material": "amorphous Ge₆₈Ti₃₂ oxide", "family": "optical oxide films and glasses", "design": {"base": "Ge", "second": "Ti", "second_percent": 32, "third": null, "third_percent": 0, "fourth": null, "fourth_percent": 0}, "nominal_atomic_percent": {"Ge": 22.67, "O": 66.67, "Ti": 10.67}, "method": "One cell of this glass, which learned potentials quenched from the melt and DFT then relaxed. One cell's values scatter about the glass's. Springs kept the hot anions from pairing. So fast a quench leaves more disorder than a real glass has, and the composition may really crystallise or unmix. VASP then calculated the cells in r²SCAN+rVV10 at one k-point, without spin. A cell counts as relaxed if no force is over 0.15 eV/Å. A learned potential proposes how the ions follow a strain or a field, and directions in which it slides are pinned. That can leave one cell's modulus a fifth too high. The moduli are Voigt's averages, an upper bound. Neighbours are counted within 1.32 times the cation's usual distance to its three nearest anions, and their means are over the cations. The mean bond length averages each kind of bond's median. The formation energy is from the elements' crystals and molecules, whose runs had their own cutoff and k-meshes, with no correction. The electrons' responses are plain r²SCAN's. The spectrum is of independent electrons on a finer mesh, with the empty bands raised by HSE06's shift. Tauc's line is fitted where α is 30,000 to 200,000 per cm, and no gap is given where it ends well below the cells' lowest transitions. The index is at 633 nm, from ε∞ in a finite field, with that spectrum's dispersion.", "check_against_measurements": {"summary": "Against measurements on dense films and bulk glasses of oxides and oxynitrides, this method's mean error, and its root-mean-square error in a change, were: density 1% low and 5% (45 cases); Young's modulus 18% low and 21% (29 cases); index 1% high and 3% (34 cases); dielectric constant κ 3% low and 37% (76 cases); Tauc gap 13% low and 23% (31 cases, and 1 with no value). Over amorphous materials of all sorts, they were 1% high and 2% for 50 bond lengths, and 1% high and 13% for 53 coordination numbers. No formation energy or thermal conductivity was compared.", "properties": {"density": {"bar": "met", "least_change_taken_as_resolved": "12%"}, "Young's modulus": {"bar": "missed, with an error in a change of 21% (23% among films), against a bar of 11% and 64% for predicting no change", "least_change_taken_as_resolved": "26%"}, "refractive index": {"bar": "missed, with an error in a change of 4.1% among films, against a bar of 3.5% and 19% for predicting no change", "least_change_taken_as_resolved": "7%"}, "dielectric constant κ": {"bar": "missed, with an error in a change of 37% (45% among films), against a bar of 15% and 90% for predicting no change", "least_change_taken_as_resolved": "57%"}, "Tauc gap": {"bar": "missed, with an error in a change of 23%, against a bar of 9% and 39% for predicting no change", "least_change_taken_as_resolved": "26%"}, "mean bond length": {"bar": "missed, with an error in a change of 2.7% among films, against a bar of 2% and 22% for predicting no change", "least_change_taken_as_resolved": "4%"}, "mean coordination number": {"bar": "missed, with an error in a change of 13% (15% among films), against a bar of 10% and 69% for predicting no change", "least_change_taken_as_resolved": "17%"}}}, "atoms_in_the_cell": {"Ge": 23, "O": 68, "Ti": 11}, "density_g_per_cm3": 3.914, "youngs_modulus_gpa": 69.705, "mean_coordination": 4.412, "mean_bond_length_angstrom": 1.785, "formation_energy_ev_per_atom": -2.217, "bulk_modulus_gpa": 53.679, "shear_modulus_gpa": 27.153, "failures": [], "structure_from_the_learned_potential": {"cubic_cell_side_angstrom": 11.2, "positions_angstrom": {"Ge": [[7.003, 2.503, 1.121], [2.946, 7.743, 8.045], [4.639, 7.321, 5.624], [6.635, 9.26, 7.518], [10.757, 10.854, 8.695], [3.963, 1.125, 0.182], [3.873, 1.044, 3.288], [3.873, 4.472, 6.262], [8.874, 0.22, 0.037], [0.362, 9.58, 5.137], [10.23, 5.63, 5.004], [1.535, 3.407, 10.931], [8.418, 1.493, 4.001], [5.182, 8.189, 2.507], [9.086, 7.947, 6.297], [2.723, 9.743, 0.956], [2.035, 0.833, 5.891], [5.191, 2.575, 8.573], [0.036, 2.724, 4.68], [8.211, 7.353, 3.358], [1.434, 5.186, 8.379], [9.785, 7.236, 0.662], [0.558, 8.211, 10.188]], "O": [[3.341, 4.119, 4.658], [10.259, 0.329, 10.213], [1.003, 3.315, 3.368], [3.444, 8.46, 1.948], [11.005, 4.73, 8.228], [2.11, 8.352, 11.013], [2.927, 9.399, 8.457], [8.129, 8.319, 4.844], [5.585, 1.596, 0.603], [9.436, 11.05, 7.581], [9.052, 5.873, 3.73], [3.772, 0.084, 1.794], [5.129, 5.717, 6.147], [11.113, 3.061, 10.474], [3.317, 0.552, 7.021], [0.149, 6.595, 10.932], [5.655, 8.669, 6.127], [10.701, 8.555, 6.235], [1.465, 6.982, 8.692], [2.329, 4.31, 9.608], [5.615, 9.561, 3.488], [0.898, 7.516, 2.199], [9.418, 6.251, 6.425], [7.512, 2.383, 2.799], [3.573, 6.106, 0.178], [8.373, 7.461, 10.772], [1.601, 4.517, 1.081], [4.218, 7.36, 3.95], [0.62, 6.301, 4.652], [5.909, 9.097, 9.063], [2.429, 0.676, 4.2], [3.777, 2.635, 2.556], [10.57, 8.858, 0.238], [4.492, 3.052, 7.03], [3.054, 7.631, 6.32], [9.346, 2.401, 8.079], [4.192, 6.706, 8.64], [1.114, 2.315, 6.013], [1.177, 0.437, 8.736], [8.243, 1.856, 0.06], [7.991, 1.947, 5.651], [9.548, 11.1, 1.616], [5.777, 8.701, 0.862], [8.128, 8.364, 7.676], [10.552, 9.948, 3.798], [7.834, 11.046, 3.955], [6.701, 1.786, 8.325], [2.724, 5.86, 2.681], [3.357, 10.715, 10.736], [1.808, 8.933, 4.433], [5.207, 0.808, 4.388], [0.785, 10.856, 6.224], [5.214, 3.987, 9.574], [6.776, 4.186, 0.816], [2.366, 5.049, 6.943], [6.211, 6.51, 10.491], [2.451, 2.03, 0.231], [8.479, 4.608, 9.728], [9.298, 8.16, 2.187], [9.173, 5.634, 1.058], [11.184, 9.136, 8.836], [6.872, 10.788, 6.678], [7.742, 10.193, 10.765], [10.169, 1.551, 3.952], [1.204, 10.349, 1.568], [4.14, 1.405, 9.446], [6.607, 7.046, 2.752], [10.228, 3.947, 5.35]], "Ti": [[10.719, 9.795, 2.009], [8.144, 1.249, 7.304], [6.302, 10.578, 4.747], [1.866, 7.268, 3.711], [6.837, 8.604, 10.647], [7.74, 5.461, 11.102], [2.615, 3.983, 3.011], [1.987, 6.406, 1.004], [4.691, 5.676, 10.042], [2.892, 11.172, 8.73], [9.913, 3.632, 9.207]]}}, "structure_relaxed_by_dft": {"cubic_cell_side_angstrom": 11.17, "positions_angstrom": {"Ge": [[6.984, 2.526, 1.103], [2.913, 7.706, 8.016], [4.627, 7.293, 5.625], [6.6, 9.252, 7.514], [10.744, 10.834, 8.636], [3.959, 1.11, 0.176], [3.882, 1.052, 3.272], [3.854, 4.446, 6.252], [8.859, 0.266, 0.009], [0.367, 9.544, 5.111], [10.218, 5.613, 5.023], [1.5, 3.355, 10.913], [8.437, 1.479, 3.961], [5.167, 8.175, 2.524], [9.061, 7.927, 6.309], [2.716, 9.709, 0.957], [2.071, 0.808, 5.893], [5.18, 2.558, 8.544], [0.082, 2.709, 4.683], [8.197, 7.351, 3.371], [1.405, 5.138, 8.368], [9.763, 7.228, 0.68], [0.55, 8.187, 10.15]], "O": [[3.334, 4.108, 4.64], [10.252, 0.336, 10.163], [1.026, 3.303, 3.352], [3.431, 8.424, 1.954], [10.928, 4.724, 8.226], [2.093, 8.32, 11.001], [2.863, 9.355, 8.451], [8.1, 8.317, 4.858], [5.593, 1.57, 0.594], [9.418, 11.016, 7.516], [9.064, 5.879, 3.729], [3.769, 0.074, 1.787], [5.118, 5.686, 6.148], [11.026, 3.055, 10.487], [3.368, 0.5, 7.005], [0.124, 6.571, 10.903], [5.619, 8.65, 6.137], [10.693, 8.497, 6.207], [1.445, 6.938, 8.691], [2.301, 4.219, 9.566], [5.578, 9.555, 3.512], [0.888, 7.457, 2.197], [9.376, 6.219, 6.441], [7.548, 2.4, 2.767], [3.54, 6.078, 0.131], [8.34, 7.464, 10.771], [1.586, 4.492, 1.073], [4.208, 7.324, 3.946], [0.648, 6.269, 4.658], [5.856, 9.106, 9.058], [2.446, 0.664, 4.19], [3.805, 2.639, 2.516], [10.548, 8.852, 0.239], [4.467, 3.006, 6.997], [3.019, 7.61, 6.287], [9.332, 2.382, 8.063], [4.187, 6.69, 8.598], [1.163, 2.306, 6.023], [1.193, 0.455, 8.694], [8.227, 1.909, 0.012], [7.976, 1.935, 5.611], [9.503, 11.131, 1.608], [5.764, 8.723, 0.883], [8.096, 8.353, 7.688], [10.513, 9.927, 3.786], [7.824, 11.01, 3.909], [6.694, 1.766, 8.313], [2.745, 5.849, 2.641], [3.354, 10.667, 10.701], [1.818, 8.915, 4.39], [5.231, 0.87, 4.369], [0.8, 10.812, 6.212], [5.211, 3.982, 9.534], [6.69, 4.211, 0.839], [2.341, 5.031, 6.927], [6.191, 6.536, 10.466], [2.42, 1.981, 0.245], [8.399, 4.605, 9.71], [9.274, 8.165, 2.192], [9.127, 5.621, 1.074], [11.148, 9.109, 8.791], [6.859, 10.769, 6.655], [7.738, 10.195, 10.712], [10.192, 1.519, 3.958], [1.195, 10.325, 1.572], [4.131, 1.396, 9.429], [6.6, 7.038, 2.739], [10.223, 3.923, 5.351]], "Ti": [[10.669, 9.812, 1.992], [8.128, 1.248, 7.265], [6.294, 10.596, 4.734], [1.88, 7.236, 3.703], [6.812, 8.616, 10.634], [7.695, 5.468, 11.099], [2.635, 3.981, 2.985], [1.963, 6.373, 0.987], [4.696, 5.675, 10.003], [2.896, 11.124, 8.713], [9.841, 3.626, 9.206]]}}, "run_times": ["melt and quench on the learned potential PET-MAD-S 1.6 (with VASP's single points, to correct its pressure), 6 runs (99 to 102 atoms): 8,026 to 13,205 s each on 4 vCPUs (AMD EPYC, Intel Xeon).", "r²SCAN+rVV10 relaxation in VASP, 6 runs (99 to 102 atoms): 770 to 2,484 s each on 16 vCPUs (AMD EPYC, Intel Xeon).", "r²SCAN response to a field in VASP, 4 runs (99 to 102 atoms): 3,404 to 4,542 s each on 16 vCPUs (AMD EPYC, Intel Xeon).", "r²SCAN response to a field in VASP (again, by damped steps, as the Born charges had missed their sum rule), 2 runs (102 atoms): 3,865 to 5,118 s each on 16 vCPUs (AMD EPYC).", "r²SCAN+rVV10 force constants in VASP, 4 runs (99 to 102 atoms): 1,829 to 2,893 s each on 16 vCPUs (AMD EPYC).", "r²SCAN+rVV10 elastic constants in VASP, 6 runs (99 to 102 atoms): 1,971 to 3,104 s each on 16 vCPUs (AMD EPYC, Intel Xeon).", "HSE06 levels in VASP, 4 runs (99 to 102 atoms): 300 to 477 s each on 16 vCPUs (AMD EPYC, Intel Xeon).", "r²SCAN optical spectrum in VASP, 4 runs (99 to 102 atoms): 784 to 1,303 s each on 16 vCPUs (AMD EPYC, Intel Xeon)."]}